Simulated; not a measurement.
{"formula": "CaAu8Zn4", "space_group": "I4/mmm", "property": "Mössbauer parameters", "of": {"nucleus": "197Au"}, "method": {"name": "r²SCAN", "program": "dft", "known_error": "Those of linear gold(I) were 11 to 38% too small, and those of square-planar gold(III) up to 1.9 mm/s off, most of all where the measured one is near zero."}, "notes": ["Spin–orbit coupling is left out, which can move the gradients at and beside Au. In our tests it moved some heavy elements' by next to nothing, and Bi's in Bi₂Se₃ by over half."], "caution": "Some of these results are doubtful; see the notes after them.", "values": {"sites": {"Au1": {"isomer_shift_mm_per_s": null, "quadrupole_splitting_mm_per_s": 1.2, "Vzz_1e21_V_per_m2": 11.3, "asymmetry": 0.13, "Vzz_axis": "at right angles to c (along its bonds to Au and Ca)"}, "Au2": {"isomer_shift_mm_per_s": null, "quadrupole_splitting_mm_per_s": -0.98, "Vzz_1e21_V_per_m2": -8.9, "asymmetry": 0.47, "Vzz_axis": "at right angles to c"}}}, "structure": {"cell": {"a": 9.168, "c": 5.398}, "sites": [["Ca", "2a", 0, 0, 0], ["Au", "8i", 0.3327, 0, 0], ["Au", "8j", 0.2798, 0.5, 0], ["Zn", "8f", 0.25, 0.25, 0.25]], "relaxed_in": "r²SCAN", "starting_structure": "a calculated one from the Open Quantum Materials Database"}, "ground_state": {"method": "r²SCAN", "program": "dft", "energy_above_hull_meV_per_atom": 0, "magnetic_order": "none"}, "notes_on_the_results": {"notes": ["The parameters are for atoms at rest. Velocities are for the γ ray of 77.3 keV. The splitting has the sign of eQVzz, for the ground level's tabulated quadrupole moment Q of +547 mb (Stone, IAEA, INDC(NDS)-0833, 2021). A site's number counts its element's sites in the structure's order.", "At Au1 the isomer shift comes out as +1.96 mm/s.", "At Au1, a coarser mesh of k-points changes the quadrupole splitting by 0.06 mm/s.", "At Au2 the isomer shift comes out as +1.69 mm/s.", "At Au2, a coarser mesh of k-points changes the quadrupole splitting by 0.08 mm/s.", "By Löwdin's projections in the DFT code, Au1's d orbitals hold 9.79 electrons, and dxy + dx²−y² − (dxz + dyz)/2 − dz² is 0.00, with z along the axis of Vzz; Au2's d orbitals hold 9.77 electrons, and dxy + dx²−y² − (dxz + dyz)/2 − dz² is +0.02, with z along the axis of Vzz. These counts move charge from anions to cations, so they compare only between sites with like neighbours, and to about 0.03 electron. A positive imbalance makes Vzz more positive, but uneven p orbitals, which aren't counted, often outweigh it.", "The isomer shift is against a source in Pt, from the density at the nucleus by a straight line that is fitted to the measured shifts of 12 sites. It misses those by nearly a fifth of their range, so the shift isn't given as a value."]}, "run_times": {"this_property": ["r²SCAN single point with electric field gradients (13 atoms, 864 k-points): 54 s on 4 vCPUs (Intel Xeon).", "r²SCAN single point with electric field gradients on a coarser k-mesh as a check (13 atoms, 384 k-points): 34 s on 4 vCPUs (Intel Xeon).", "r²SCAN single point (13 atoms, 384 k-points): 35 s on 4 vCPUs (AMD EPYC).", "Together these used 8.2 vCPU-minutes."]}}